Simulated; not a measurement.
{"formula": "SrCu2S2", "space_group": "Pnma", "property": "surface energy and band edges", "of": {"face": "(0 0 1)", "termination": "SrS, with Cu at 0.82 Å beneath it as cut"}, "method": {"name": "r²SCAN on a slab, with HSE06 for the band edges that are marked so", "program": "our DFT code", "known_error": "In our tests on ten faces, ionisation energies were on average 0.4 eV off in HSE06 and 0.8 in r²SCAN, and up to 1.1 and 1.7 too low (MgO), and seven faces' affinities 0.3 and 0.4 eV off on average, and up to 0.9 and 1.2; the surface energy is untested."}, "notes": ["The band edges are the crystal's own, and leave out the face's states in the gap.", "The cut breaks 16.7 Sr–S (2.95 to 3.20 Å) and 5.6 Cu–S (2.34 Å) bonds per nm², for the two new faces together.", "The slab is bare and stoichiometric. A learned potential (PET-OMat) chose its cut and starting positions, from which r²SCAN relaxed it, with its middle held. A reconstruction may have been missed.", "The remaining notes are on the crystal's structure and ground state.", "r²SCAN puts Cu's and Ag's filled d levels too high, so such a compound's gap is typically 0.6 to 1.1 eV too narrow, and can close."], "structure": {"cell": {"a": 9.212, "b": 3.893, "c": 10.034}, "sites": [["Sr", "4c", 0.249, 0.25, 0.1843], ["Cu", "4c", 0.0536, 0.25, 0.9005], ["Cu", "4c", 0.0757, 0.25, 0.4557], ["S", "4c", 0.3298, 0.25, 0.4692], ["S", "4c", 0.4812, 0.25, 0.8228]], "relaxed_in": "r²SCAN", "starting_structure": "a calculated one from the Open Quantum Materials Database", "slab": {"atoms": 60, "thickness_A": 30.1, "surface_cell": {"a": 3.89, "b": 9.21, "gamma": 90.0}}}, "values": {"surface_energy_J_per_m2": 0.81, "ionisation_energy_eV": 3.06, "electron_affinity_eV": 1.87, "ionisation_energy_hse06_eV": 3.58, "electron_affinity_hse06_eV": 1.59, "gap_at_face_eV": 1.01, "empty_surface_states_below_conduction_bottom_eV": 0.18, "tensile_surface_stress_averaged_over_directions_N_per_m": -0.6, "outer_atoms_move_out_from_slab_middle_A": {"S": 0.04, "Sr": -0.31}}, "ground_state": {"method": "r²SCAN", "program": "our DFT code", "energy_above_hull_meV_per_atom": 12, "magnetic_order": "none"}, "notes_on_the_results": {"notes": ["The remaining notes are on the crystal's structure and ground state.", "An estimate puts this formula's other structure higher. It rests on a stored DFT result in VASP's r²SCAN+rVV10, shifted by a fit to the scale of our DFT code's r²SCAN. Only the shift depends on a structure that a learned potential relaxed."]}, "run_times": {"this_property": ["The learned potential PET-OMat, first guess at the structure, which DFT may not use (20 atoms): 8 s on 4 vCPUs (AMD EPYC).", "The learned potential PET-OMat, screening and relaxations of candidate slabs, 3 runs (at most 128 atoms): from 97 s (1 face) to 13 min (14 faces) on 16 vCPUs (AMD EPYC), summing to 17 min.", "Our DFT code, r²SCAN relaxation in a fixed cell, 10 runs (cell with vacuum): from 24 s to 1.9 min (both of those: 40 atoms, 10 k-points, 5 steps) on 16 vCPUs, summing to 11 min.", "Our DFT code, r²SCAN single point, 14 runs (cell with vacuum): from 19 s (80 atoms, 2 k-points) to 93 s (60 atoms, 12 k-points) on 16 vCPUs, summing to 10 min.", "Our DFT code, r²SCAN single point, 6 runs: from 13 s (20 atoms, 36 k-points) to 56 s (40 atoms, 10 k-points, cell with vacuum) on 4 vCPUs, summing to 3.5 min.", "Our DFT code, r²SCAN single point with band energies, 5 runs (cell with vacuum): from 2.0 min (60 atoms, 32 k-points, bands at 21 k-points) to 2.8 min (120 atoms, 4 k-points, bands at 12 k-points) on 16 vCPUs (AMD EPYC), summing to 12 min.", "Our DFT code, r²SCAN single point with band energies, 2 runs (20 atoms, bands at 1 k-point): 12 s (24 k-points) and 17 s (63 k-points) on 4 vCPUs (AMD EPYC).", "Our DFT code, HSE06 single point, 6 runs: from 35 s (20 atoms, 63 k-points) to 2.5 min (80 atoms, 2 k-points, cell with vacuum) on 16 vCPUs (AMD EPYC), summing to 12 min.", "Together these used 17 vCPU-hours.", "These runs were for 5 cuts of its faces together."]}}